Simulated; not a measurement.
{"material": "amorphous Ti₀.₉Sc₀.₁O₁.₉₅ on GaAs", "family": "amorphous insulators on silicon, germanium and other cubic channels", "design": {"channel": "GaAs", "host": "Ti", "guest": "Sc", "share": 0.1, "nitrogen": 0}, "what": "one periodic stack of amorphous Ti₀.₉Sc₀.₁O₁.₉₅ and GaAs(001), with two interfaces", "formula": "Ga48Sc4Ti40As40O98", "method": "A stack is periodic, with two abrupt interfaces on GaAs(001), and has no native oxide, interlayer, hydrogen or fixed charge. Both of the channel's faces end in Ga. The insulator has just enough extra anions to take the electrons of the faces' cut bonds. The insulator was melted and quenched between the faces by the learned potential PET-MAD, with every mass set to 25 u, under restraints that keep the channel whole, its back bonds free of anions, the anions apart and the film unpolarised. Then r²SCAN relaxed it for up to about eight steps at one k-point, with the channel's inner planes held, and lined up the two sides by the potentials at their atoms. The insulator's edges are medians over 6 cells of the glass alone, which PET-MAD quenched and r²SCAN relaxed. They are from PBE0 with 1/ε∞ of exact exchange, in one snapshot of PET-MAD's zero-point and 300 K vibrations. The channel's edges are HSE06's at r²SCAN's lattice, with the valence edge raised as spin–orbit coupling raises r²SCAN's. The code is our DFT code, but for the channel's lattice and spin–orbit shift and the glass's ε∞, which are VASP's.", "check_against_measurements": {"summary": "This method failed its check, against internal photoemission from one group on 12 channels and photoemission from seven groups on silicon. Between channels, a change in the insulator's conduction edge over the channel's valence edge was 0.68 eV off (root mean square), where 0.5 was allowed and predicting no change gives 0.70. A change of insulator was 0.69 eV off for electrons, against 0.64, and 0.87 for holes, against 0.92. Without silica, both were about twice as far off as predicting no change. Against internal photoemission, the conduction edges of insulators other than silica lay 0.5 eV too low on silicon, on average, and 0.5 eV too high on germanium. Barriers for holes were 0.7 eV too high on average, and Al₂O₃'s and HfO₂'s on silicon 0.9 to 2.3 eV too high. Nine of the alloy channels weren't compared, SiGe among them. The channel's gap, which the barrier for electrons subtracts, is unchecked, as are the density, the permittivity and the bonds.", "properties": {}}, "caveats": ["The potential feels no long-range field, and it sets where the ions near the interface end up, and so the interface's dipole. Melting eight pairs again in r²SCAN moved their mean barriers by up to 0.7 eV, and the standard errors leave that out.", "A stack has a gap if r²SCAN gives it over 0.3 eV at its one k-point. The others are averaged in, and the mean is unsound if they are the majority.", "By our own rule, a cell is partly crystallised if its cations' strongest Bragg peak is over half a perfect crystal's. Glassy ones have 0.15 to 0.4 of it, and some lie between.", "The hybrid's gaps of these glasses can miss those of real films by about 2 eV either way. Silica's is 9.9 eV against a measured 8.9 (Afanas'ev and Stesmans, 2000)."], "this_stack": {"electron_barrier_ev": 0.505, "hole_barrier_ev": 3.033, "r2scan_gap_at_one_k_point_ev": 1.122}, "mean_of_all_stacks": {"electron_barrier_ev": 0.654, "hole_barrier_ev": 2.881, "percent_with_a_gap": 100.0}, "partly_crystallised": false, "strongest_bragg_peak_of_the_cations": 0.209, "mean_atom_of_the_channel_faces": {"bonds_to_insulator_anions": 2.0, "bonds_to_insulator_cations": 0.25, "bonds_along_the_face": 0.0, "share_with_under_four_bonds": 0.0}, "largest_force_left_ev_angstrom": 0.111, "quench_ps": 14.1, "structure_from_learned_potential": {"lattice_angstrom": [[11.336, 0.0, 0.0], [0.0, 11.336, 0.0], [0.0, 0.0, 32.306]], "sites_fractional": [["Ga", 0.0243, 0.0067, 0.4371], ["Ga", 0.2335, 0.2382, 0.4312], ["Ga", 0.0272, 0.5366, 0.4337], ["Ga", 0.2542, 0.7502, 0.4248], ["Ga", 0.4574, 0.9628, 0.433], ["Ga", 0.7499, 0.2403, 0.4438], ["Ga", 0.5241, 0.5107, 0.4476], ["Ga", 0.6978, 0.7503, 0.4484], ["As", 0.122, 0.3816, 0.3925], ["As", 0.3762, 0.1258, 0.393], ["As", 0.1222, 0.8764, 0.3883], ["As", 0.3869, 0.6116, 0.3945], ["As", 0.6265, 0.371, 0.4001], ["As", 0.8769, 0.121, 0.3978], ["As", 0.6152, 0.8716, 0.3932], ["As", 0.8647, 0.6409, 0.4013], ["Ga", 0.9952, 0.2472, 0.3514], ["Ga", 0.2509, 0.0023, 0.3486], ["Ga", 0.9913, 0.7465, 0.3509], ["Ga", 0.254, 0.501, 0.35], ["Ga", 0.5054, 0.2547, 0.3519], ["Ga", 0.7499, 0.0004, 0.3524], ["Ga", 0.4975, 0.7445, 0.3496], ["Ga", 0.7518, 0.5007, 0.3552], ["As", 0.125, 0.125, 0.307], ["As", 0.375, 0.375, 0.307], ["As", 0.125, 0.625, 0.307], ["As", 0.375, 0.875, 0.307], ["As", 0.625, 0.125, 0.307], ["As", 0.875, 0.375, 0.307], ["As", 0.625, 0.625, 0.307], ["As", 0.875, 0.875, 0.307], ["Ga", 0.0, 0.0, 0.2632], ["Ga", 0.25, 0.25, 0.2632], ["Ga", 0.0, 0.5, 0.2632], ["Ga", 0.25, 0.75, 0.2632], ["Ga", 0.5, 0.0, 0.2632], ["Ga", 0.75, 0.25, 0.2632], ["Ga", 0.5, 0.5, 0.2632], ["Ga", 0.75, 0.75, 0.2632], ["As", 0.125, 0.375, 0.2193], ["As", 0.375, 0.125, 0.2193], ["As", 0.125, 0.875, 0.2193], ["As", 0.375, 0.625, 0.2193], ["As", 0.625, 0.375, 0.2193], ["As", 0.875, 0.125, 0.2193], ["As", 0.625, 0.875, 0.2193], ["As", 0.875, 0.625, 0.2193], ["Ga", 0.0, 0.25, 0.1755], ["Ga", 0.25, 0.0, 0.1755], ["Ga", 0.0, 0.75, 0.1755], ["Ga", 0.25, 0.5, 0.1755], ["Ga", 0.5, 0.25, 0.1755], ["Ga", 0.75, 0.0, 0.1755], ["Ga", 0.5, 0.75, 0.1755], ["Ga", 0.75, 0.5, 0.1755], ["As", 0.125, 0.125, 0.1316], ["As", 0.375, 0.375, 0.1316], ["As", 0.125, 0.625, 0.1316], ["As", 0.375, 0.875, 0.1316], ["As", 0.625, 0.125, 0.1316], ["As", 0.875, 0.375, 0.1316], ["As", 0.625, 0.625, 0.1316], ["As", 0.875, 0.875, 0.1316], ["Ga", 0.0, 0.9962, 0.0843], ["Ga", 0.243, 0.2541, 0.0896], ["Ga", 0.996, 0.5039, 0.0868], ["Ga", 0.2511, 0.7495, 0.0832], ["Ga", 0.4986, 0.996, 0.0894], ["Ga", 0.7496, 0.2544, 0.0855], ["Ga", 0.5016, 0.4981, 0.0849], ["Ga", 0.7479, 0.7539, 0.0889], ["As", 0.1193, 0.3733, 0.0446], ["As", 0.3678, 0.1226, 0.0509], ["As", 0.1253, 0.8736, 0.0368], ["As", 0.3791, 0.6157, 0.0356], ["As", 0.6235, 0.3733, 0.0386], ["As", 0.8699, 0.1269, 0.0384], ["As", 0.6178, 0.8697, 0.0449], ["As", 0.868, 0.6325, 0.0449], ["Ga", 0.0209, 0.2296, 0.9963], ["Ga", 0.2456, 0.0247, 0.9995], ["Ga", 0.9927, 0.741, 0.9952], ["Ga", 0.2716, 0.4561, 0.9972], ["Ga", 0.4778, 0.2418, 0.0029], ["Ga", 0.6941, 0.0381, 0.0047], ["Ga", 0.5327, 0.7195, 0.9935], ["Ga", 0.7497, 0.5118, 0.9974], ["O", 0.8643, 0.2433, 0.6318], ["Ti", 0.3355, 0.0199, 0.6728], ["O", 0.5295, 0.3802, 0.7423], ["O", 0.4637, 0.0121, 0.8815], ["Ti", 0.6848, 0.9724, 0.7692], ["O", 0.8456, 0.9737, 0.76], ["Ti", 0.1862, 0.7445, 0.7697], ["O", 0.6273, 0.8444, 0.736], ["O", 0.5217, 0.1922, 0.7969], ["Ti", 0.0833, 0.9325, 0.6321], ["O", 0.6385, 0.606, 0.9676], ["Ti", 0.8176, 0.3809, 0.6121], ["O", 0.1155, 0.6208, 0.7954], ["O", 0.9573, 0.9465, 0.671], ["O", 0.6362, 0.1007, 0.7369], ["O", 0.2806, 0.6127, 0.6332], ["Ti", 0.0775, 0.862, 0.5275], ["O", 0.7972, 0.2147, 0.7891], ["O", 0.9744, 0.0703, 0.8305], ["Ti", 0.7944, 0.4649, 0.71], ["O", 0.2084, 0.0908, 0.6995], ["Ti", 0.153, 0.2856, 0.7574], ["O", 0.1911, 0.4413, 0.9473], ["O", 0.8433, 0.7325, 0.7132], ["O", 0.0558, 0.7651, 0.6495], ["Ti", 0.1908, 0.2042, 0.6165], ["Ti", 0.9368, 0.3724, 0.5132], ["Ti", 0.8984, 0.1144, 0.667], ["O", 0.9002, 0.0773, 0.9218], ["Ti", 0.9826, 0.7998, 0.6983], ["O", 0.731, 0.3206, 0.7171], ["O", 0.3292, 0.9812, 0.9518], ["Ti", 0.6319, 0.5957, 0.9069], ["Ti", 0.0924, 0.9384, 0.8499], ["O", 0.9023, 0.5036, 0.7502], ["Ti", 0.0114, 0.4823, 0.9416], ["O", 0.7478, 0.0511, 0.6654], ["Ti", 0.6424, 1.0, 0.5056], ["O", 0.616, 0.6268, 0.467], ["O", 0.3094, 0.2776, 0.7507], ["O", 0.9181, 0.1623, 0.7168], ["Ti", 0.2137, 0.2755, 0.9355], ["O", 0.2354, 0.5014, 0.5299], ["O", 0.2571, 0.5413, 0.8645], ["O", 0.5604, 0.1141, 0.981], ["O", 0.3124, 0.7272, 0.7298], ["O", 0.1981, 0.3529, 0.6351], ["Ti", 0.4925, 0.0671, 0.5889], ["O", 0.579, 0.1795, 0.6281], ["O", 0.0545, 0.613, 0.9693], ["Ti", 0.3351, 0.911, 0.5156], ["Ti", 0.7121, 0.3344, 0.8611], ["Sc", 0.2226, 0.722, 0.6752], ["O", 0.3573, 0.3238, 0.976], ["O", 0.1384, 0.313, 0.8779], ["O", 0.0841, 0.1346, 0.7654], ["O", 0.0653, 0.1038, 0.6302], ["O", 0.3974, 0.4214, 0.5823], ["Ti", 0.3182, 0.462, 0.6383], ["Ti", 0.3772, 0.6158, 0.8407], ["O", 0.6879, 0.1255, 0.4768], ["Ti", 0.8337, 0.7675, 0.8532], ["O", 0.1387, 0.8943, 0.7954], ["Ti", 0.5613, 0.5041, 0.7789], ["O", 0.7119, 0.8664, 0.4877], ["O", 0.4683, 0.2092, 0.5613], ["O", 0.3993, 0.9454, 0.5642], ["O", 0.8612, 0.4651, 0.9606], ["Sc", 0.4484, 0.8063, 0.7623], ["O", 0.4235, 0.4981, 0.8056], ["O", 0.8602, 0.3064, 0.8681], ["O", 0.1507, 0.6452, 0.4527], ["O", 0.6995, 0.9613, 0.9544], ["O", 0.3213, 0.4649, 0.6969], ["O", 0.6654, 0.401, 0.8061], ["Ti", 0.7175, 0.7147, 0.75], ["O", 0.3275, 0.123, 0.6255], ["O", 0.7632, 0.6445, 0.8804], ["O", 0.6287, 0.2006, 0.8712], ["O", 0.4466, 0.1595, 0.7025], ["O", 0.5082, 0.7986, 0.9465], ["O", 0.9982, 0.9248, 0.4852], ["O", 0.1278, 0.0669, 0.8892], ["Ti", 0.288, 0.0265, 0.8984], ["O", 0.0978, 0.3856, 0.72], ["Ti", 0.0577, 0.5182, 0.752], ["O", 0.7611, 0.8791, 0.8803], ["O", 0.5047, 0.9675, 0.7898], ["Ti", 0.8382, 0.9366, 0.9273], ["O", 0.7838, 0.7602, 0.7983], ["O", 0.1316, 0.1232, 0.4525], ["O", 0.9001, 0.4157, 0.5652], ["O", 0.4821, 0.9875, 0.4897], ["O", 0.1056, 0.3944, 0.7972], ["O", 0.2316, 0.7763, 0.5196], ["O", 0.9857, 0.8237, 0.8625], ["Sc", 0.5185, 0.9655, 0.9401], ["O", 0.0237, 0.2942, 0.9434], ["Ti", 0.9168, 0.1069, 0.7781], ["O", 0.4617, 0.3644, 0.6527], ["O", 0.6484, 0.4418, 0.8975], ["Ti", 0.5974, 0.088, 0.6743], ["O", 0.4467, 0.4371, 0.4914], ["O", 0.6242, 0.0213, 0.5617], ["O", 0.0116, 0.5174, 0.8857], ["O", 0.9204, 0.8359, 0.9582], ["Ti", 0.1442, 0.6217, 0.5103], ["O", 0.0922, 0.6511, 0.7188], ["O", 0.3165, 0.192, 0.9064], ["Ti", 0.4087, 0.3385, 0.7091], ["O", 0.6652, 0.3856, 0.5931], ["O", 0.5013, 0.633, 0.8762], ["O", 0.2107, 0.2305, 0.5616], ["O", 0.8306, 0.4836, 0.6564], ["O", 0.0265, 0.4936, 0.4897], ["O", 0.2403, 0.8969, 0.8688], ["O", 0.6759, 0.5591, 0.7301], ["Ti", 0.56, 0.0842, 0.8416], ["Ti", 0.1569, 0.1668, 0.512], ["Ti", 0.6639, 0.261, 0.7646], ["Ti", 0.429, 0.0951, 0.7608], ["O", 0.4972, 0.9817, 0.6498], ["O", 0.2033, 0.0036, 0.5196], ["O", 0.2667, 0.2725, 0.4874], ["O", 0.1632, 0.1545, 0.9776], ["O", 0.0124, 0.2293, 0.5153], ["O", 0.0261, 0.7063, 0.5317], ["O", 0.2428, 0.8987, 0.6481], ["O", 0.2937, 0.0738, 0.788], ["O", 0.0443, 0.9153, 0.579], ["O", 0.1207, 0.8641, 0.7245], ["O", 0.3285, 0.7409, 0.8063], ["O", 0.8226, 0.3492, 0.4771], ["O", 0.3419, 0.86, 0.4543], ["O", 0.3641, 0.9529, 0.7273], ["Sc", 0.9855, 0.1876, 0.8858], ["Ti", 0.5245, 0.3195, 0.6012], ["Ti", 0.1891, 0.0094, 0.7496], ["O", 0.6945, 0.0173, 0.8229], ["Ti", 0.3436, 0.3853, 0.5277], ["Ti", 0.1259, 0.4544, 0.8537], ["O", 0.5612, 0.6699, 0.7802]]}, "structure_after_r2scan": {"lattice_angstrom": [[11.336, 0.0, 0.0], [0.0, 11.336, 0.0], [0.0, 0.0, 32.306]], "sites_fractional": [["Ga", 0.0243, 0.0118, 0.4382], ["Ga", 0.2371, 0.241, 0.4321], ["Ga", 0.0264, 0.5349, 0.4342], ["Ga", 0.253, 0.7516, 0.4256], ["Ga", 0.4593, 0.9608, 0.4346], ["Ga", 0.7469, 0.2384, 0.4458], ["Ga", 0.5222, 0.518, 0.4457], ["Ga", 0.7053, 0.7481, 0.447], ["As", 0.1232, 0.382, 0.3932], ["As", 0.3784, 0.1251, 0.3946], ["As", 0.1203, 0.8784, 0.3897], ["As", 0.3852, 0.6154, 0.394], ["As", 0.6254, 0.3707, 0.4011], ["As", 0.8763, 0.1242, 0.3987], ["As", 0.6165, 0.8726, 0.3937], ["As", 0.8657, 0.6393, 0.4012], ["Ga", 0.996, 0.248, 0.3515], ["Ga", 0.2513, 0.0031, 0.3494], ["Ga", 0.9921, 0.7467, 0.3509], ["Ga", 0.2537, 0.5012, 0.3498], ["Ga", 0.5056, 0.2541, 0.3521], ["Ga", 0.7504, 0.0011, 0.3526], ["Ga", 0.4988, 0.7468, 0.3495], ["Ga", 0.7509, 0.4995, 0.3551], ["As", 0.125, 0.125, 0.307], ["As", 0.375, 0.375, 0.307], ["As", 0.125, 0.625, 0.307], ["As", 0.375, 0.875, 0.307], ["As", 0.625, 0.125, 0.307], ["As", 0.875, 0.375, 0.307], ["As", 0.625, 0.625, 0.307], ["As", 0.875, 0.875, 0.307], ["Ga", 0.0, 0.0, 0.2632], ["Ga", 0.25, 0.25, 0.2632], ["Ga", 0.0, 0.5, 0.2632], ["Ga", 0.25, 0.75, 0.2632], ["Ga", 0.5, 0.0, 0.2632], ["Ga", 0.75, 0.25, 0.2632], ["Ga", 0.5, 0.5, 0.2632], ["Ga", 0.75, 0.75, 0.2632], ["As", 0.125, 0.375, 0.2193], ["As", 0.375, 0.125, 0.2193], ["As", 0.125, 0.875, 0.2193], ["As", 0.375, 0.625, 0.2193], ["As", 0.625, 0.375, 0.2193], ["As", 0.875, 0.125, 0.2193], ["As", 0.625, 0.875, 0.2193], ["As", 0.875, 0.625, 0.2193], ["Ga", 0.0, 0.25, 0.1755], ["Ga", 0.25, 0.0, 0.1755], ["Ga", 0.0, 0.75, 0.1755], ["Ga", 0.25, 0.5, 0.1755], ["Ga", 0.5, 0.25, 0.1755], ["Ga", 0.75, 0.0, 0.1755], ["Ga", 0.5, 0.75, 0.1755], ["Ga", 0.75, 0.5, 0.1755], ["As", 0.125, 0.125, 0.1316], ["As", 0.375, 0.375, 0.1316], ["As", 0.125, 0.625, 0.1316], ["As", 0.375, 0.875, 0.1316], ["As", 0.625, 0.125, 0.1316], ["As", 0.875, 0.375, 0.1316], ["As", 0.625, 0.625, 0.1316], ["As", 0.875, 0.875, 0.1316], ["Ga", 0.0016, 0.9962, 0.0847], ["Ga", 0.2446, 0.253, 0.09], ["Ga", 0.9982, 0.5022, 0.0879], ["Ga", 0.2535, 0.7494, 0.084], ["Ga", 0.5021, 0.9937, 0.0892], ["Ga", 0.7516, 0.253, 0.0858], ["Ga", 0.5034, 0.4982, 0.0854], ["Ga", 0.7491, 0.7536, 0.0892], ["As", 0.1227, 0.3746, 0.0453], ["As", 0.3728, 0.1238, 0.0517], ["As", 0.1309, 0.876, 0.0379], ["As", 0.3847, 0.6203, 0.0368], ["As", 0.6291, 0.3754, 0.0394], ["As", 0.876, 0.1288, 0.0387], ["As", 0.6262, 0.8729, 0.044], ["As", 0.8742, 0.6329, 0.0466], ["Ga", 0.0276, 0.2315, 0.9966], ["Ga", 0.2525, 0.0268, 0.0007], ["Ga", 0.9978, 0.7441, 0.9981], ["Ga", 0.2771, 0.4616, 0.0004], ["Ga", 0.4853, 0.2428, 0.0045], ["Ga", 0.7073, 0.0394, 0.0029], ["Ga", 0.5413, 0.7224, 0.9949], ["Ga", 0.7605, 0.5118, 0.9992], ["O", 0.8705, 0.2368, 0.6348], ["Ti", 0.343, 0.0188, 0.6762], ["O", 0.5456, 0.3811, 0.7422], ["O", 0.4687, 0.0118, 0.8819], ["Ti", 0.6944, 0.9785, 0.771], ["O", 0.8546, 0.9689, 0.764], ["Ti", 0.2025, 0.7404, 0.7741], ["O", 0.6422, 0.8451, 0.7411], ["O", 0.5345, 0.1936, 0.7991], ["Ti", 0.0952, 0.9226, 0.6351], ["O", 0.6484, 0.6078, 0.9695], ["Ti", 0.8226, 0.3733, 0.6139], ["O", 0.1357, 0.6141, 0.7993], ["O", 0.9685, 0.935, 0.6741], ["O", 0.6492, 0.1069, 0.7381], ["O", 0.2987, 0.6049, 0.6352], ["Ti", 0.0791, 0.8657, 0.5282], ["O", 0.8083, 0.2118, 0.7919], ["O", 0.9764, 0.0688, 0.833], ["Ti", 0.8134, 0.4681, 0.7119], ["O", 0.216, 0.086, 0.7047], ["Ti", 0.1767, 0.2762, 0.7632], ["O", 0.1973, 0.4477, 0.9504], ["O", 0.8597, 0.7235, 0.7175], ["O", 0.0737, 0.7562, 0.6535], ["Ti", 0.1939, 0.1984, 0.6186], ["Ti", 0.9367, 0.3699, 0.5146], ["Ti", 0.9086, 0.1054, 0.6686], ["O", 0.9269, 0.0699, 0.9216], ["Ti", 0.9969, 0.7924, 0.7017], ["O", 0.753, 0.3246, 0.7204], ["O", 0.34, 0.9854, 0.9535], ["Ti", 0.6504, 0.5895, 0.91], ["Ti", 0.103, 0.9366, 0.856], ["O", 0.9272, 0.4951, 0.7517], ["Ti", 0.0226, 0.4877, 0.9427], ["O", 0.7577, 0.0381, 0.6685], ["Ti", 0.6484, 0.9912, 0.5063], ["O", 0.6165, 0.63, 0.466], ["O", 0.3349, 0.2712, 0.7538], ["O", 0.9297, 0.1528, 0.7179], ["Ti", 0.2265, 0.2799, 0.9388], ["O", 0.2292, 0.509, 0.5339], ["O", 0.2807, 0.549, 0.8696], ["O", 0.5692, 0.1154, 0.9823], ["O", 0.327, 0.7258, 0.7336], ["O", 0.2039, 0.3496, 0.6363], ["Ti", 0.5061, 0.0446, 0.5909], ["O", 0.5893, 0.1671, 0.6302], ["O", 0.0591, 0.621, 0.9692], ["Ti", 0.3382, 0.905, 0.5172], ["Ti", 0.7204, 0.333, 0.864], ["Sc", 0.2396, 0.7115, 0.6781], ["O", 0.3625, 0.3288, 0.9792], ["O", 0.1597, 0.3207, 0.8812], ["O", 0.0951, 0.1323, 0.7694], ["O", 0.073, 0.095, 0.6348], ["O", 0.402, 0.4051, 0.5809], ["Ti", 0.3288, 0.4519, 0.6376], ["Ti", 0.3993, 0.6181, 0.8434], ["O", 0.6872, 0.1213, 0.4788], ["Ti", 0.8434, 0.757, 0.8589], ["O", 0.1526, 0.8893, 0.8021], ["Ti", 0.5736, 0.5025, 0.7809], ["O", 0.7214, 0.8633, 0.4871], ["O", 0.4811, 0.1845, 0.5635], ["O", 0.4024, 0.9322, 0.5669], ["O", 0.8728, 0.465, 0.9625], ["Sc", 0.462, 0.8089, 0.7657], ["O", 0.4357, 0.4974, 0.8077], ["O", 0.869, 0.3059, 0.8709], ["O", 0.149, 0.6445, 0.4531], ["O", 0.7154, 0.974, 0.9507], ["O", 0.3341, 0.4574, 0.6976], ["O", 0.675, 0.3985, 0.8091], ["Ti", 0.7332, 0.7131, 0.7547], ["O", 0.3299, 0.119, 0.6299], ["O", 0.7893, 0.6267, 0.8861], ["O", 0.6399, 0.1974, 0.8736], ["O", 0.4555, 0.1522, 0.7041], ["O", 0.5161, 0.8044, 0.9488], ["O", 0.9993, 0.9401, 0.4887], ["O", 0.1498, 0.0787, 0.8826], ["Ti", 0.3034, 0.028, 0.9003], ["O", 0.1221, 0.3722, 0.7247], ["Ti", 0.0818, 0.5085, 0.7548], ["O", 0.7531, 0.8579, 0.8835], ["O", 0.5144, 0.9733, 0.7917], ["Ti", 0.8558, 0.9313, 0.9246], ["O", 0.8041, 0.7418, 0.803], ["O", 0.1368, 0.1249, 0.4533], ["O", 0.9077, 0.4084, 0.568], ["O", 0.4868, 0.9786, 0.4919], ["O", 0.1317, 0.39, 0.801], ["O", 0.2281, 0.7741, 0.5206], ["O", 0.9794, 0.8399, 0.8754], ["Sc", 0.5336, 0.969, 0.9408], ["O", 0.0344, 0.2961, 0.9439], ["Ti", 0.9283, 0.103, 0.7814], ["O", 0.4683, 0.3523, 0.6519], ["O", 0.6554, 0.434, 0.9023], ["Ti", 0.6077, 0.0785, 0.676], ["O", 0.4394, 0.452, 0.4903], ["O", 0.6352, 0.9984, 0.5639], ["O", 0.03, 0.5225, 0.886], ["O", 0.9167, 0.8406, 0.9635], ["Ti", 0.1371, 0.6249, 0.5104], ["O", 0.1135, 0.6417, 0.7221], ["O", 0.3303, 0.1918, 0.9122], ["Ti", 0.4246, 0.3347, 0.7093], ["O", 0.6708, 0.3704, 0.5937], ["O", 0.5267, 0.6349, 0.8772], ["O", 0.2084, 0.2175, 0.5641], ["O", 0.8376, 0.4804, 0.6571], ["O", 0.0231, 0.4927, 0.4905], ["O", 0.2373, 0.8859, 0.8798], ["O", 0.6948, 0.5581, 0.7349], ["Ti", 0.5704, 0.0834, 0.8428], ["Ti", 0.1589, 0.1649, 0.5124], ["Ti", 0.6795, 0.2618, 0.7658], ["Ti", 0.4325, 0.1027, 0.7639], ["O", 0.5039, 0.9713, 0.6532], ["O", 0.2099, 0.0019, 0.5206], ["O", 0.2665, 0.2775, 0.4895], ["O", 0.1688, 0.1544, 0.9783], ["O", 0.015, 0.2282, 0.5158], ["O", 0.0187, 0.7134, 0.5295], ["O", 0.2537, 0.8924, 0.6536], ["O", 0.3001, 0.0784, 0.793], ["O", 0.057, 0.9081, 0.5822], ["O", 0.127, 0.8576, 0.7309], ["O", 0.3456, 0.7445, 0.8102], ["O", 0.8171, 0.3444, 0.4812], ["O", 0.3421, 0.8586, 0.456], ["O", 0.3679, 0.9535, 0.7333], ["Sc", 0.9998, 0.1929, 0.8876], ["Ti", 0.5301, 0.3017, 0.6001], ["Ti", 0.1997, 0.0032, 0.7543], ["O", 0.7046, 0.0135, 0.826], ["Ti", 0.3388, 0.3975, 0.5263], ["Ti", 0.1493, 0.4613, 0.8568], ["O", 0.5734, 0.6688, 0.7833]]}, "definitions": "The barrier for holes is the channel's valence edge less the insulator's, and that for electrons is the insulator's conduction edge less the channel's. By our own rule, the glass's valence edge passes over one filled level for every 20 anions, which in oxides usually puts it 0.2 to 0.7 eV under the highest, and with nitrogen can put it further. Its conduction edge passes over up to as many empty levels that are spread over fewer than ten atoms.", "run_times": ["r²SCAN and HSE06 on the channel's crystal in our DFT code (8 atoms): 46 s on 16 vCPUs (Intel Xeon).", "melt, quench and vibrations of the glass with PET-MAD, 6 runs (106 atoms): 1,578 to 1,669 s each on 4 vCPUs (AMD EPYC).", "r²SCAN relaxation of the glass in our DFT code, 6 runs (106 atoms): 140 to 824 s each on 16 vCPUs (AMD EPYC, Intel Xeon).", "levels of the glass in our DFT code, once with HSE06 and twice with dielectric-dependent PBE0, 6 runs (106 atoms): 296 to 1,146 s each on 16 vCPUs (AMD EPYC, Intel Xeon).", "melt and quench of the insulator on the channel with PET-MAD, 10 runs (230 atoms): 1,142 to 4,284 s each on 16 vCPUs (AMD EPYC).", "r²SCAN relaxation of the stack in our DFT code, 10 runs (230 atoms): 232 to 884 s each on 16 vCPUs (AMD EPYC, Intel Xeon)."]}